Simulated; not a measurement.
{"formula": "B", "space_group": "Pnnm", "property": "refractive index and optical absorption", "method": {"name": "r²SCAN by independent particles, moved to HSE06's gap, without excitons, local fields, phonons or spin–orbit coupling", "program": "dft", "known_error": "In our tests on 54 crystals with direct gaps over 1.2 eV, it missed the refractive index measured below the gap by 3% on average, while Abbe numbers were about a quarter too high, and absorption near the edge was often only half the measured."}, "notes": ["The onsets share the error of HSE06's gap. In our tests on 150 semiconductors to which it gave 1 to 4 eV, HSE06 missed the measured gap by 0.3 eV on average, and was up to about 1 eV too narrow in ionic ones.", "Coordinates of k are in the reciprocal axes of the conventional cell.", "The remaining notes are on the crystal's structure and ground state.", "A real form can lie above another if it is made at high pressure or temperature. DFT can also misrank two forms, as r²SCAN puts rutile above anatase, and hcp Co above bcc.", "The gap in r²SCAN is typically 20 to 30% too narrow, by our tests."], "caution": "The crystal's structure or ground state is in some doubt; see the notes after the results.", "structure": {"cell": {"a": 5.031, "b": 5.6, "c": 6.935}, "sites": [["B", "4g", 0.1479, 0.2292, 0], ["B", "4g", 0.3302, 0.9807, 0], ["B", "4g", 0.3357, 0.4924, 0], ["B", "8h", 0.1531, 0.4072, 0.2081], ["B", "8h", 0.1606, 0.7192, 0.1253]], "relaxed_in": "r²SCAN", "starting_structure": "a calculated one from the Materials Project"}, "values": {"refractive_index_at_long_wavelengths": 3.22, "electronic_permittivity": 10.4, "refractive_index_at_589_nm": 3.65, "refractive_index_at_589_nm_by_polarisation": {"along a": 3.1, "along b": 3.29, "along c": 4.43}, "birefringence_at_long_wavelengths": 0.753, "birefringence_at_589_nm": 1.33, "abbe_number": null, "onset_of_direct_absorption_at_1_per_μm_eV": 2.39, "onset_above_band_gap_eV": 0.18, "onset_of_direct_absorption_at_10_per_μm_eV": 2.47, "direct_absorption_at_589_nm_per_μm": 0, "efficiency_of_an_ideal_solar_cell_0.5_μm_thick_by_direct_absorption_percent": 13.3}, "measured": ["Measured on B (beta-rhombohedral, R-3m): electronic permittivity 8.4 (polycrystal, short-wavelength side of the 21 um absorption band).", "Measured on B (R-3m): electronic permittivity 6.5 (Kramers-Kronig analysis of EELS loss function).", "Measured on B (phase not stated): refractive index 3.38 (polycrystal, at 650 nm, about 1000 ppm impurities, mainly carbon).", "Measured on B (phase not stated): refractive index 3.2 (at 1000 nm).", "Measured on B (β-B, R-3m): refractive index 3.2 (at 1000 nm).", "Measured on B (phase not stated): refractive index 3.4.", "Measured on B (phase not stated): refractive index 3.44 (at 450 nm)."], "ground_state": {"method": "r²SCAN", "program": "dft", "energy_above_hull_meV_per_atom": 29, "magnetic_order": "none"}, "notes_on_the_results": {"notes": ["Every transition is moved up by 0.56 eV, which makes the least direct gap 2.39 eV, as in HSE06. The band gap in HSE06 is 2.21 eV, and without phonons nothing is absorbed between the two.", "The transition across r²SCAN's least direct gap, at a point near k = (0.12, 0.31, 0.46), is allowed: its Kane energy 2|p|²/m is 1.5 eV, as a mean over polarisations (0.43 along a, 0.20 along b and 3.8 along c).", "The polarisations' onsets lie close together: their spread, from where one reaches 1 per μm to where all do, is 0.02 eV.", "Up to 9 eV, the mean ε₂, smoothed, has peaks of 10 at 3.0 eV and 16 at 6.2 eV.", "The mean index rises by 0.7027 from 656 to 486 nm, for an Abbe number of 3.8, which doesn't count, since the crystal absorbs at or near those wavelengths.", "Sunlight (AM1.5G) offers 10.4 mA/cm² above the band gap of 2.21 eV, of which a film 500 nm thick on a mirror, with no reflection at its front, absorbs 7.6. With only the radiative loss of a perfect absorber with that gap, a film's efficiency would be 13.3%.", "The remaining notes are on the crystal's structure and ground state.", "Another structure of this formula, a measured one (COD 9017847) in space group R-3m, lies 29 meV per atom below the crystal."]}, "run_times": {"this_property": ["HSE06 single point with band energies (28 atoms, 54 k-points, bands at 7 k-points): 51 s on 16 vCPUs (AMD EPYC).", "r²SCAN single point with independent-particle optics, 2 runs (28 atoms, 96 k-points): 12 s (1 k-point for the optics, 35 empty bands) and 4.3 min (57 empty bands) on 4 vCPUs (Intel Xeon).", "Together these used 32 vCPU-minutes."]}}